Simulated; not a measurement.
{"formula": "Ba3W2O9", "space_group": "R-3c", "property": "surface energy and band edges", "of": {"face": "(1 0 -1 1)", "termination": "O (out of BaO2), with BaO (out of BaO2) at 1.15 Å and O at 1.31 Å beneath it as cut"}, "method": {"name": "r²SCAN on a slab, with HSE06 for the band edges that are marked so", "program": "dft", "known_error": "In our tests on ten faces, ionisation energies were on average 0.4 eV off in HSE06 and 0.8 in r²SCAN, and up to 1.1 and 1.7 too low (MgO), and seven faces' affinities 0.3 and 0.4 eV off on average, and up to 0.9 and 1.2; the surface energy is untested."}, "notes": ["The band edges are the crystal's own, and leave out the face's states in the gap.", "The cut isn't flat, but goes round some atoms.", "The cut breaks 32.2 Ba–O (2.82 to 3.03 Å) bonds per nm², for the two new faces together.", "The slab is bare and stoichiometric. A learned potential (PET-OMat) chose its cut and starting positions, from which r²SCAN relaxed it, with its middle held. A reconstruction may have been missed.", "The values leave out spin–orbit coupling.", "The remaining notes are on the crystal's structure and ground state.", "In a wide-gap oxide of Ti, V, Nb, Ta, Mo or W, the gap in r²SCAN is typically 0 to 15% below the measured edge of absorption, by our tests."], "structure": {"cell": {"a": 10.159, "c": 13.996}, "sites": [["Ba", "18e", 0.3291, 0, 0.25], ["W", "12c", 0, 0, 0.145], ["O", "18e", 0.8549, 0, 0.25], ["O", "36f", -0.0014, 0.1604, 0.0896]], "relaxed_in": "r²SCAN", "starting_structure": "a measured one from the Crystallography Open Database", "slab": {"atoms": 84, "thickness_A": 22.3, "surface_cell": {"a": 7.49, "b": 7.49, "gamma": 94.7}}}, "values": {"surface_energy_J_per_m2": 0.74, "ionisation_energy_eV": 6.49, "electron_affinity_eV": 2.56, "ionisation_energy_hse06_eV": 7.27, "electron_affinity_hse06_eV": 2.24, "gap_at_face_eV": 3.72, "filled_surface_states_above_valence_top_eV": 0.22, "tensile_surface_stress_averaged_over_directions_N_per_m": 0.6, "outer_atoms_move_out_from_slab_middle_A": {"O": -0.04}}, "ground_state": {"method": "r²SCAN", "program": "dft", "energy_above_hull_meV_per_atom": 0, "magnetic_order": "none"}, "run_times": {"this_property": ["The learned potential PET-OMat, first guess at the structure, which DFT may not use (28 atoms): 14 s on 4 vCPUs (AMD EPYC).", "The learned potential PET-OMat, screening and relaxations of candidate slabs, 4 runs: from 2.6 min (at most 128 atoms, 1 face) to 7.2 min (at most 128 atoms, 11 faces) on 16 vCPUs, summing to 18 min.", "r²SCAN relaxation in a fixed cell, 6 runs (cell with vacuum): from 4.3 min (56 atoms, 9 k-points, 9 steps) to 14 min (112 atoms, 6 k-points, 6 steps) on 16 vCPUs, summing to 44 min.", "r²SCAN single point, 9 runs (cell with vacuum): from 28 s (56 atoms, 4 k-points) to 1.7 min (112 atoms, 6 k-points) on 16 vCPUs, summing to 8.3 min.", "r²SCAN single point, 3 runs (28 atoms): from 14 s (30 k-points) to 17 s (36 k-points) on 4 vCPUs, summing to 45 s.", "r²SCAN single point with band energies, 3 runs (cell with vacuum): from 2.5 min (84 atoms, 6 k-points, bands at 14 k-points) to 6.1 min (112 atoms, 6 k-points, bands at 17 k-points) on 16 vCPUs (AMD EPYC), summing to 12 min.", "r²SCAN single point with band energies (28 atoms, 3×3×3 k-mesh, bands at 1 k-point): 8 s on 4 vCPUs (AMD EPYC).", "HSE06 single point with band energies (28 atoms, 3×3×3 k-mesh, bands at 2 k-points): 1.8 min on 16 vCPUs (AMD EPYC).", "HSE06 single point, 2 runs (56 atoms, 4 k-points, cell with vacuum): 43 to 46 min each on 16 vCPUs (AMD EPYC).", "HSE06 single point (84 atoms, 4 k-points, cell with vacuum): 25 min on 32 vCPUs (AMD EPYC).", "Together these used 59 vCPU-hours.", "These runs were for 3 cuts of its faces together."]}}